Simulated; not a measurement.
{"formula": "Hf2Ru3Al", "space_group": "P4/mmm", "property": "electric field gradients and quadrupole couplings", "method": {"name": "r²SCAN", "program": "dft", "known_error": "In our tests on 74 crystals, 83 quadrupole couplings of various elements lay typically 10% from the measured ones, and within 25% four times in five, though small ones can be far off."}, "notes": ["The gradients are for atoms at rest. Vzz is the tensor's principal value of largest size. A coupling is the size of eQVzz/h, for the isotope's tabulated quadrupole moment Q (Stone, IAEA, INDC(NDS)-0833, 2021). A site's number counts its element's sites in the structure's order.", "Spin–orbit coupling is left out, which can move the gradients at and beside Hf. In our tests it moved some heavy elements' by next to nothing, and Bi's in Bi₂Se₃ by over half."], "caution": "Some of these results are doubtful; see the notes after them.", "values": {"sites": {"Hf": {"Vzz_1e21_V_per_m2": 1.28, "asymmetry": 0.0, "isotope": "177Hf", "quadrupole_coupling_size_MHz": 104, "highest_NQR_line_MHz": 22.4}, "Ru1": {"Vzz_1e21_V_per_m2": 1.31, "asymmetry": 0.0, "isotope": "101Ru", "quadrupole_coupling_size_MHz": 14.6, "highest_NQR_line_MHz": 4.38}, "Ru2": {"Vzz_1e21_V_per_m2": -5.15, "asymmetry": 0.0, "isotope": "101Ru", "quadrupole_coupling_size_MHz": 57.3, "highest_NQR_line_MHz": 17.2}, "Al": {"Vzz_1e21_V_per_m2": -0.98, "asymmetry": 0.0, "Vzz_axis": "along c", "isotope": "27Al", "quadrupole_coupling_size_MHz": 3.46, "highest_NQR_line_MHz": 1.04}}}, "structure": {"cell": {"a": 3.174, "c": 9.347}, "sites": [["Hf", "2g", 0, 0, 0.1764], ["Ru", "1c", 0.5, 0.5, 0], ["Ru", "2h", 0.5, 0.5, 0.3451], ["Al", "1b", 0, 0, 0.5]], "relaxed_in": "r²SCAN", "starting_structure": "a calculated one from the Alexandria database"}, "ground_state": {"method": "r²SCAN", "program": "dft", "energy_above_hull_meV_per_atom": 10, "magnetic_order": "none"}, "notes_on_the_results": {"notes": ["By Löwdin's projections, Al's p orbital along the axis of Vzz holds 0.80 electrons, and the two across it 0.70 each on average. These counts move charge from anions to cations, so they compare only between sites with like neighbours, and to about 0.03 electron. In our tests an imbalance of under 0.2 electron followed the gradient poorly.", "At Hf, Ru1 and Ru2, a coarser mesh of k-points may change the gradient by up to a quarter, or by 0.04 × 10²¹ V/m² where it is small."]}, "run_times": {"this_property": ["r²SCAN single point with electric field gradients (6 atoms, 3,888 k-points): 12 s on 16 vCPUs (AMD EPYC).", "r²SCAN single point with electric field gradients (6 atoms, 1,960 k-points): 22 s on 4 vCPUs (AMD EPYC).", "r²SCAN single point (6 atoms, 968 k-points): 17 s on 4 vCPUs (AMD EPYC).", "Together these used 5.8 vCPU-minutes."]}}